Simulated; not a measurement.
{"formula": "Sr2Ca(AsO4)2", "space_group": "R-3m", "property": "band gap", "method": {"name": "HSE06, without phonons or spin–orbit coupling, but for the values that name the coupling", "program": "dft"}, "notes": ["Coordinates of k are in the reciprocal axes of the conventional cell."], "values": {"band_gap_eV": 6.15, "gap_type": "indirect", "valence_top_at": "zone-boundary point k = (0, 0, 1.5)", "conduction_bottom_at": "Γ", "least_direct_gap_eV": 6.23, "least_direct_gap_at": "Γ", "band_gap_with_spin_orbit_eV": 6.15}, "structure": {"cell": {"a": 5.554, "c": 19.77}, "sites": [["Sr", "6c", 0, 0, 0.2015], ["Ca", "3a", 0, 0, 0], ["As", "6c", 0, 0, 0.4035], ["O", "6c", 0, 0, 0.3193], ["O", "18h", 0.1669, 0.8331, 0.0982]], "relaxed_in": "r²SCAN", "starting_structure": "a calculated one, made by putting other elements into a structure from the Materials Project or the Crystallography Open Database and relaxing it with the learned potential PET-OMat"}, "ground_state": {"method": "r²SCAN", "program": "dft", "energy_above_hull_meV_per_atom": 18, "band_gap_eV": 5.04, "magnetic_order": "none"}, "notes_on_the_results": {"notes": ["Spin–orbit coupling doesn't change the gap in r²SCAN on this structure, and so is taken not to change HSE06's."], "on_the_method": {"known_error": "In our tests on 19 crystals other than halides to which it gave over 6 eV, HSE06 missed the measured gap, mostly an edge of absorption, by 0.65 eV on average, and was usually too narrow."}}, "run_times": {"this_property": ["HSE06 single point with band energies (13 atoms, 36 k-points, bands at 2 k-points): 16 s on 16 vCPUs (AMD EPYC).", "r²SCAN+SOC single point with band energies (13 atoms, 4×4×4 k-mesh, with a search for the band edges over many further k-points): 11 s on 16 vCPUs (AMD EPYC).", "Together these used 7.2 vCPU-minutes.", "Of these, the runs added for a study of the band edges with spin–orbit coupling (methods run: r²SCAN+SOC) used 2.9 vCPU-minutes.", "A calculation may also rest on runs that weren't added for it."]}}